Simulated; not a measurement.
{"formula": "Y3RhIr2InSn2", "space_group": "Amm2", "property": "relaxed structure and formation energy", "method": {"name": "r²SCAN", "program": "dft", "known_error": "On alloys and other crystals with few anions or none in our tests, it missed measured formation enthalpies by 0.05 eV per atom and volumes by 1.5% on average. Its competing phases and elements may have used any of our builds. Put on one zero, their energies agreed within 0.13 meV per atom in nine of ten, but about one magnetic run in fifty ended in another state."}, "notes": ["A learned potential took the relaxation's first steps, and DFT finished it. No distortion of lower symmetry was looked for, except any that an order of spins or orbitals brings, so the crystal may be unstable against one.", "The values with spin–orbit coupling rest on a further run, with no atom moved. All the others leave it out.", "The hull is built from a list of measured and predicted phases of these elements, in the same method. Most of those were relaxed by a learned potential and then loosely by DFT, which in a few left the potential's cell as it was.", "In our tests the cohesive energies of 22 transition metals missed by 0.4 eV per atom on average, and a compound carries its elements' errors in proportion.", "The states at the Fermi level are averaged over about 0.1 eV.", "A label such as Y1 counts that element's sites, in the structure's order.", "Our list of phases has no other structure of this formula, so none was compared.", "r²SCAN puts grey tin, the reference for Sn, about 0.1 eV per atom too far below white tin, the metal (against the real difference in Mehl et al., arXiv:2010.07168). So a metal's formation energy can be about 0.1 eV too high for each Sn atom, as our fit to measured intermetallics also finds, with a wide scatter. That changes its energy above the hull only where elemental Sn is a competing phase."], "structure": {"cell": {"a": 3.852, "b": 13.015, "c": 7.554}, "sites": [["Y", "2a", 0, 0, 0], ["Y", "4d", 0, 0.2041, 0.388], ["Rh", "2a", 0, 0, 0.5977], ["Ir", "4e", 0.5, 0.1684, 0.0882], ["In", "2b", 0.5, 0, 0.3321], ["Sn", "4e", 0.5, 0.1291, 0.7207]], "relaxed_in": "r²SCAN", "before_relaxation": {"source": "a calculated one from the Open Quantum Materials Database", "space_group": "Amm2", "cell": {"a": 3.928, "b": 12.986, "c": 7.529}, "sites": [["Y", "2a", 0, 0, 0], ["Y", "4d", 0, 0.2047, 0.3859], ["Rh", "2a", 0, 0, 0.5972], ["Ir", "4e", 0.5, 0.1681, 0.0867], ["In", "2b", 0.5, 0, 0.3331], ["Sn", "4e", 0.5, 0.1284, 0.7182]]}}, "values": {"formation_energy_eV_per_atom": -0.892, "energy_above_hull_meV_per_atom": 4, "cohesive_energy_eV_per_atom": 5.44, "band_gap_eV": 0.0, "states_at_fermi_level_per_eV_per_atom": 0.77, "unenhanced_sommerfeld_coefficient_mJ_per_K2_per_mol_of_atoms": 1.81, "density_g_per_cm3": 9.7, "volume_Å3_per_atom": 21.04, "magnetic_order": "none", "formation_energy_with_spin_orbit_eV_per_atom": -0.883, "band_gap_with_spin_orbit_eV": 0.0, "states_at_fermi_level_with_spin_orbit_per_eV_per_atom": 0.76, "dimensions_of_bonding": 3, "is_polar": true, "nearest_neighbours_Å": {"Rh–Sn": 2.72, "Rh–In": 2.78, "Ir–Sn": 2.82, "Y–Ir": 2.96}, "neighbours": {"Y1": "4 Ir at 2.99 Å, 1 Rh at 3.04 Å, 2 In at 3.16 Å and 4 Sn at 3.31 Å", "Y2": "4 Ir (2 at 2.96 and 2 at 3.01 Å), 1 Rh at 3.09 Å, 4 Sn (2 at 3.17 and 2 at 3.31 Å) and 2 In at 3.31 Å", "Rh": "4 Sn at 2.72 Å, 2 In at 2.78 Å and 3 Y (1 at 3.04 and 2 at 3.09 Å)", "Ir": "2 Sn at 2.82 Å, 1 In at 2.86 Å and 6 Y (2 at 2.96, 2 at 2.99 and 2 at 3.01 Å)", "In": "2 Rh at 2.78 Å, 2 Ir at 2.86 Å, 6 Y (2 at 3.16 and 4 at 3.31 Å) and 2 Sn at 3.38 Å", "Sn": "2 Rh at 2.72 Å, 2 Ir at 2.82 Å, 6 Y (2 at 3.17 and 4 at 3.31 Å), 1 Sn at 3.36 Å and 1 In at 3.38 Å"}, "shortest_distances_of_other_pairs_Å": {"Y–Y": 3.85, "Rh–Rh": 3.85, "Ir–Ir": 3.85, "In–In": 3.85}, "lowest_mixture_of_other_formulas": [{"formula": "Y3RhIr2Sn3", "space_group": "P-62m", "share_of_atoms": 0.667, "formation_energy_eV_per_atom": -0.932, "structure_is_from": "OQMD"}, {"formula": "Y3RhIr2In3", "space_group": "P-62m", "share_of_atoms": 0.333, "formation_energy_eV_per_atom": -0.825, "structure_is_from": "OQMD"}], "energy_above_that_mixture_meV_per_atom": 4}, "notes_on_the_results": {"notes": ["The formation energy is relative to hcp Y (ferromagnetic in r²SCAN, unlike the real metal; the moments lower that metal by about 40 meV per Y atom), fcc Rh, fcc Ir, tetragonal In and grey Sn.", "No lower state came from starting with parallel spins."]}, "run_times": {"relaxation_and_ground_state": ["The learned potential PET-MAD, first guess at the structure, which DFT may not use (9 atoms): 13 s on 4 vCPUs (Intel Xeon).", "r²SCAN single point, 5 runs (9 atoms): from 14 s (168 k-points, light settings) to 36 s (480 k-points) on 4 vCPUs (AMD EPYC), summing to 2.0 min.", "r²SCAN relaxation (9 atoms, 210 k-points, 5 steps): 15 s on 16 vCPUs (AMD EPYC).", "r²SCAN single point with band energies (9 atoms, 210 k-points, bands at 211 k-points): 18 s on 16 vCPUs (AMD EPYC).", "r²SCAN single point with density of states (9 atoms, 128 k-points, 1,024-point k-mesh for the density of states): 16 s on 16 vCPUs (AMD EPYC).", "r²SCAN+SOC single point with density of states (9 atoms, 128 k-points, 1,024-point k-mesh for the density of states): 46 s on 16 vCPUs (AMD EPYC).", "Together these used 34 vCPU-minutes."]}}